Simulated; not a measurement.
{"formula": "SrMnS2", "space_group": "P2_1/c", "property": "phonon spectrum", "method": {"name": "harmonic phonons by finite displacements in r²SCAN", "program": "Our DFT code for the forces and phonopy 4.13 for the interpolation, with our own scripts for the force constants and sums", "known_error": "In our tests of r²SCAN, 11 of 136 crystals with a measured structure had an imaginary mode, and in 7 crystals whose lowest mode was at 20i to 73i cm⁻¹, VASP's lay within 9 cm⁻¹ of it."}, "notes": ["The force constants are from frozen waves at 8 distinct wavevectors, on a superlattice that is at least 14 Å across.", "The LO–TO splitting is from Born charges and ε∞ found by perturbation theory in our DFT code with PBEsol+U, on the crystal as relaxed in PBEsol+U, with a U of 3.9 eV on Mn, so the longitudinal modes and the highest frequency are less sure than the rest.", "The optical frequencies at Γ are without the shift of the longitudinal modes.", "The zone's boundary is listed only where a wave doubles the cell.", "The dispersion's lines are in the reciprocal axes of the conventional cell, and run from Γ up to the wave that doubles the primitive cell. A point with * is interpolated, which is least sure for the lowest branches, and can make a real mode imaginary. At ζ = 0 the longitudinal modes have their shift for that direction.", "A negative frequency is an imaginary one.", "Wavevectors q are in the reciprocal axes of the conventional cell.", "The remaining notes are on the crystal's structure and ground state.", "A non-collinear magnetic order, of which none was calculated, may be lower.", "r²SCAN can choose the wrong magnetic order, or give one to a crystal that really has none."], "caution": "Some of these results are doubtful; see the notes after them.", "values": {"has_imaginary_modes": true, "most_imaginary_frequency_cm-1": -17, "most_imaginary_at": "q = (1/2, 0, 0)", "highest_frequency_cm-1": 401, "optical_frequencies_at_gamma_cm-1": [24, 44, 64, 75, 78, 88, 96, 98, 100, 106, 107, 108, 109, 112, 120, 127, 129, 132, 142, 145, 151, 158, 162, 165, 167, 179, 182, 185, 188, 196, 210, 213, 223, 264, 269, 271, 276, 314, 318, 330, 333, 334, 340, 375, 385], "highest_longitudinal_frequency_at_gamma_cm-1": 401, "frequencies_at_zone_boundary_cm-1": {"q = (1/2, 0, 0)": [-17, 49, 50, 59, 68, 76, 76, 82, 86, 88, 90, 99, 102, 105, 110, 110, 116, 118, 123, 126, 130, 138, 145, 150, 157, 164, 165, 171, 179, 179, 184, 185, 190, 211, 212, 235, 270, 271, 274, 307, 312, 321, 328, 333, 333, 341, 375, 395], "q = (1/2, 0, 1/2)": [39, 39, 51, 51, 69, 69, 73, 73, 86, 86, 91, 91, 99, 99, 123, 123, 125, 125, 133, 133, 140, 140, 152, 152, 163, 163, 165, 165, 178, 178, 182, 182, 196, 196, 222, 222, 261, 261, 282, 282, 328, 328, 333, 333, 339, 339, 383, 383], "q = (0, 1/2, 0)": [43, 43, 57, 57, 59, 59, 81, 81, 93, 93, 99, 99, 108, 108, 111, 111, 116, 116, 124, 124, 143, 143, 154, 154, 157, 157, 176, 176, 183, 183, 193, 193, 202, 202, 216, 216, 266, 266, 271, 271, 317, 317, 332, 332, 357, 357, 376, 376], "q = (0, 0, 1/2)": [44, 44, 55, 55, 67, 67, 68, 68, 93, 93, 103, 103, 112, 112, 117, 117, 120, 120, 127, 127, 131, 131, 147, 147, 160, 160, 164, 164, 178, 178, 183, 183, 204, 204, 222, 222, 261, 261, 274, 274, 327, 327, 334, 334, 354, 354, 380, 380], "q = (0, 1/2, 1/2)": [50, 50, 61, 61, 73, 73, 83, 83, 94, 94, 97, 97, 115, 115, 116, 116, 126, 126, 128, 128, 138, 138, 140, 140, 170, 170, 171, 171, 184, 184, 190, 190, 200, 200, 206, 206, 266, 266, 266, 266, 331, 331, 331, 331, 364, 364, 367, 367], "q = (1/2, 1/2, 0)": [58, 58, 64, 64, 79, 79, 81, 81, 89, 89, 98, 98, 102, 102, 116, 116, 122, 122, 123, 123, 132, 132, 155, 155, 156, 156, 167, 167, 182, 182, 193, 193, 201, 201, 209, 209, 271, 271, 281, 281, 317, 317, 332, 332, 357, 357, 370, 370], "q = (1/2, 1/2, 1/2)": [59, 59, 65, 65, 82, 82, 84, 84, 89, 89, 93, 93, 109, 109, 116, 116, 120, 120, 121, 121, 144, 144, 150, 150, 169, 169, 171, 171, 178, 178, 190, 190, 199, 199, 201, 201, 270, 270, 272, 272, 327, 327, 332, 332, 363, 363, 363, 363]}, "dispersion_cm-1": {"(ζ, 0, 0)": {"ζ = 0": [0, 0, 0, 24, 44, 65, 75, 78, 88, 96, 98, 100, 106, 107, 109, 109, 112, 120, 127, 129, 132, 142, 151, 157, 158, 163, 165, 167, 179, 182, 185, 188, 196, 210, 213, 248, 269, 271, 276, 296, 314, 318, 330, 333, 334, 340, 375, 401], "ζ = 1/4*": [-10, 34, 40, 48, 61, 64, 76, 80, 87, 93, 94, 98, 98, 100, 108, 113, 114, 116, 126, 129, 138, 139, 152, 157, 158, 163, 163, 167, 179, 180, 185, 187, 192, 210, 213, 240, 270, 271, 275, 302, 312, 320, 328, 333, 333, 342, 375, 398], "ζ = 1/2": [-17, 49, 50, 59, 68, 76, 76, 82, 86, 88, 90, 99, 102, 105, 110, 110, 116, 118, 123, 126, 130, 138, 145, 150, 157, 164, 165, 171, 179, 179, 184, 185, 190, 211, 212, 235, 270, 271, 274, 307, 312, 321, 328, 333, 333, 341, 375, 395]}, "(0, ζ, 0)": {"ζ = 0": [0, 0, 0, 44, 64, 69, 75, 78, 88, 96, 98, 100, 106, 107, 109, 112, 114, 120, 127, 129, 132, 142, 145, 151, 158, 162, 167, 179, 182, 185, 188, 196, 199, 210, 213, 223, 264, 269, 271, 276, 314, 318, 330, 334, 340, 368, 375, 385], "ζ = 1/4*": [16, 31, 41, 56, 64, 69, 77, 80, 91, 97, 97, 99, 101, 104, 111, 114, 118, 122, 122, 126, 130, 145, 148, 153, 160, 161, 172, 180, 180, 183, 185, 195, 207, 207, 209, 222, 264, 270, 272, 273, 315, 318, 330, 335, 343, 370, 370, 382], "ζ = 1/2": [43, 43, 57, 57, 59, 59, 81, 81, 93, 93, 99, 99, 108, 108, 111, 111, 116, 116, 124, 124, 143, 143, 154, 154, 157, 157, 176, 176, 183, 183, 193, 193, 202, 202, 216, 216, 266, 266, 271, 271, 317, 317, 332, 332, 357, 357, 376, 376]}, "(0, 0, ζ)": {"ζ = 0": [0, 0, 0, 24, 44, 64, 75, 78, 88, 96, 98, 100, 106, 107, 109, 109, 113, 120, 127, 129, 132, 142, 145, 151, 158, 165, 167, 173, 182, 185, 188, 194, 196, 210, 213, 228, 265, 269, 271, 276, 318, 330, 333, 334, 340, 361, 375, 388], "ζ = 1/4*": [25, 35, 37, 48, 58, 62, 71, 81, 89, 91, 99, 99, 100, 106, 112, 112, 120, 126, 127, 128, 134, 145, 145, 148, 159, 160, 165, 175, 175, 179, 186, 192, 198, 208, 216, 226, 262, 265, 272, 275, 322, 329, 334, 334, 346, 359, 376, 386], "ζ = 1/2": [44, 44, 55, 55, 67, 67, 68, 68, 93, 93, 103, 103, 112, 112, 117, 117, 120, 120, 127, 127, 131, 131, 147, 147, 160, 160, 164, 164, 178, 178, 183, 183, 204, 204, 222, 222, 261, 261, 274, 274, 327, 327, 334, 334, 354, 354, 380, 380]}}, "density_of_states": {"bin_width_cm-1": 20, "percent_of_modes": [0, 1, 6, 7, 11, 10, 9, 7, 10, 8, 5, 1, 0, 7, 1, 1, 8, 3, 4, 1], "percent_imaginary": "<0.1"}, "mean_frequency_cm-1": null, "zero_point_energy_meV_per_atom": null, "vibrational_entropy_J_per_K_mol_atoms": null, "isochoric_heat_capacity_J_per_K_mol_atoms": null}, "structure": {"cell": {"a": 7.011, "b": 7, "c": 7.938, "beta": 106.7}, "sites": [["Sr", "4e", 0.2337, 0.2258, 0.0584], ["Mn", "4e", 0.2382, 0.748, 0.3108], ["S", "4e", 0.0031, 0.0007, 0.2627], ["S", "4e", 0.4294, 0.7214, 0.6096]], "relaxed_in": "r²SCAN", "starting_structure": "a calculated one from the Alexandria database"}, "ground_state": {"method": "r²SCAN", "program": "our DFT code", "energy_above_hull_meV_per_atom": 31, "magnetic_order": "antiferromagnetic"}, "notes_on_the_results": {"notes": ["There are imaginary modes at 1 of the 8 wavevectors that were calculated. The lowest calculated mode is 17i cm⁻¹ at q = (1/2, 0, 0). It has 70% of its kinetic energy on Sr, 18% on S and 12% on Mn, and moves the atoms mostly along b. Sr moves furthest. So the crystal would probably distort at 0 K, unless zero-point motion prevents it. Heat can make such a structure stable, which harmonic phonons can't show.", "The sums over the modes don't count as values, since they need every mode to be real. With every imaginary mode taken as a real one of the same size, the sums over the zone give a mean frequency of 176 cm⁻¹, a zero-point energy of 32.8 meV per atom, and at 298 K an entropy of 33.9 and a heat capacity of 23.2 J/(K·mol of atoms). The lowest gap in the spectrum runs from 248 to 260 cm⁻¹.", "The forces are those of its calculated antiferromagnetic order at 0 K.", "The remaining notes are on the crystal's structure and ground state.", "Without a U, the gap in r²SCAN of a compound with moments on an open d shell can be several times too narrow."]}, "run_times": {"this_property": ["Our DFT code, r²SCAN single point, 109 runs (spin-polarised): from 19 s (32 atoms, 48 k-points) to 3.7 min (64 atoms, 24 k-points) on 16 vCPUs, summing to 2.4 h.", "Our DFT code, PBEsol+U single point (32 atoms, 12 k-points, spin-polarised): 27 s on 4 vCPUs (Intel Xeon).", "Our DFT code, PBEsol+U single point (32 atoms, 60 k-points, spin-polarised): 14 s on 16 vCPUs (AMD EPYC).", "Our DFT code, PBEsol+U relaxation (32 atoms, 12 k-points, spin-polarised, 6 steps): 18 s on 16 vCPUs (Intel Xeon).", "Our DFT code, PBEsol+U single point with band energies, 2 runs (32 atoms, 60 k-points, spin-polarised): 24 s (bands at 5 k-points) and 37 s (bands at 59 k-points) on 16 vCPUs (AMD EPYC).", "Our DFT code, PBEsol+U DFPT permittivity and Born charges with their ground state (32 atoms, 24 k-points, further k-points of its own for the field's response, spin-polarised): 2.1 min on 16 vCPUs (Intel Xeon).", "phonopy, phonon spectrum and thermal properties from given force constants (16 atoms): 4 s on 4 vCPUs (AMD EPYC).", "phonopy, phonon density of states from given force constants (16 atoms): 2 s on 4 vCPUs (AMD EPYC).", "phonopy, phonon dispersion from given force constants (16 atoms): 2 s on 4 vCPUs (AMD EPYC).", "Together these used 39 vCPU-hours."]}}